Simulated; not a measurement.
{"formula": "Ga2O3", "crystal": "β-Ga2O3", "space_group": "C2/m", "property": "how much a point defect lowers the lattice thermal conductivity", "of": {"defect": "N on O's site", "site": "4i (0.4963, 0, 0.7561)", "charge": 1, "unpaired_electrons": 0, "guest's_distance_from_that_site_in_r²SCAN_Å": 0.58, "masses_amu": {"N": 14.0, "O": 16.0}, "1e20_per_cm3_as_percent_of_the_atoms": 0.11}, "series": ["Defects on O's site in β-Ga2O3, at a charge of +1, as scatterers of heat", "N on O's site in β-Ga2O3, at each charge, as a scatterer of heat", "N on O's site in different crystals, at a charge of +1, as a scatterer of heat"], "method": {"programs": "VASP 6.6.1 for the forces, phono3py 4.13 for three-phonon scattering and the Boltzmann equation, FourPhonon 1.3 for four-phonon scattering, and our own scripts for the sum over the three lowest branches, isotope scattering (by Tamura's formula), relaxations, force constants and T-matrix", "steps": ["The defect's spin and starting structure were taken from a separate search of ours in VASP, among several structures. By that search's energies in r²SCAN, set against HSE06's band edges, this is its stable charge for Fermi levels from 0 to 1.39 eV above the valence-band top, in a gap of 4.2 eV.", "It was relaxed in r²SCAN in supercells of 90 and 160 sites, and from r²SCAN's structure in HSE06 and in PBEsol in 90, each at that method's own lattice constants, in a uniform background charge. Its distances and stretching constants are given for the large supercell in r²SCAN, and for the small one in the other two.", "In each of those, force constants were calculated for the guest and its first neighbours, and for any far-moved or spin-bearing atoms and their neighbours, by moves of ±0.02 Å, with symmetry used for equivalent atoms. In r²SCAN's small supercell that was done for the nearest 19 atoms, out to about the second neighbours, and every method takes the outer ones' part from there. HSE06 and PBEsol take the change from the small supercell to the large one from r²SCAN. Further out, to about 9 Å, the change in the force constants comes from the defect's strain and the pure crystal's third-order constants.", "Each phonon's rate of scattering is the T-matrix's, which holds to all orders for one defect in an endless crystal (after Mingo and others, 2010). It's averaged over the defect's orientations, multiplied by the concentration, and added to the phonon's other rates. A rate that is given for a frequency is a weighted mean over the phonons within about 12% of it, each scaled to it as the fourth power (or within about 20% and as the square, for the pure crystal's). So near a sharp resonance it can be far from the rate at that very frequency. Mass and bonds interfere, so their separate parts don't add up to the whole. A resonance here is a frequency at which one scattering channel's phase shift rises through an odd multiple of π/2, where that channel scatters as strongly as it can. It may be sharp or very broad, and is counted only if the shift goes on by at least 0.1π before it falls back. The shifts are found with the crystal's spectrum smoothed over about 0.2% of its highest frequency, so a resonance that needs a sharper feature of that spectrum, such as a flat band's edge, isn't counted. In 200 tests on coarser grids of frequencies and wavevectors, 96% gave the same result within 3%. In the others the lowest resonance moved by up to 60%, or was found on only one grid.", "The pure crystal was relaxed in each method, at 0 K and with no thermal expansion. HSE06's was relaxed in r²SCAN with the hybrid's change in the forces and stress added, as found in a supercell of 90 atoms.", "Its harmonic force constants come from moving each atom by ±0.02 Å, in r²SCAN in a supercell of 160 atoms. HSE06's and PBEsol's are those, plus the method's own difference from r²SCAN in 90 atoms. Each supercell has one k-point, away from Γ, and a cutoff of 420 eV. The dipoles' long-range part has VASP's Born charges in PBEsol, and the electronic permittivity in r²SCAN from our DFT code. It's multiplied by 1.05 in HSE06 and 0.91 in PBEsol, as fitted to their distant force constants.", "Its third- and fourth-order constants were fitted to the forces in small, randomly shaken supercells, in r²SCAN and in PBEsol. HSE06 has no fit of its own. It takes r²SCAN's, with the third order multiplied by 0.99, the ratio of the two methods' cubic forces in one shaken supercell.", "The conductivity is the lattice's alone, with three-phonon, four-phonon and natural isotope scattering, and is a mean over directions unless one is named. Relaxation times were summed over a mesh of 2,990 wavevectors, except in the three lowest branches, which our own script summed over 6,000 distinct ones that crowd towards Γ. There the three- and four-phonon rates are interpolated, with the three-phonon ones near Γ calculated on meshes two and four times as fine. For longer waves than were calculated, both are taken to fall as the square of the frequency. What the full solution of the Boltzmann equation adds to the relaxation times' result was taken from a mesh of 126 wavevectors, and the tunnelling between branches was added."], "known_error": "This method missed our pass mark against measurements at 300 K. For 11 impurities that give few free carriers, r²SCAN's added thermal resistivity is typically off by a factor of 1.6, either way, where the mark was 1.5. The worst three are off by 2.5 to 3, and the conductivity itself typically by 22%. Of 21 pairs of their samples that differ clearly, 15 are in the right order. A twelfth impurity gave no result. No oxide is in that check. It's much worse for dopants that give free carriers. For five in Si, 3C-SiC and GaN, the measured added resistivity is typically four times r²SCAN's, and can be far more, probably because the carriers' own scattering is left out. So these values aren't those of a crystal with that many free carriers. The change in the force constants is cut off beyond the nearest atoms, in every method alike. Against r²SCAN's own forces for a frozen sound wave, on ten dopants, that put the bonds' part of the scattering off by about 10% in the middle of the acoustic band, and by a typical factor of 1.5 (2.7 at worst) at the lowest frequencies tested, either way. Against published calculations of 12 defects, r²SCAN's added resistivity is within 40% for nine. For three shallow dopants it's about two to four times smaller than theirs, which we haven't explained."}, "results": {"r²SCAN": {"mean_conductivity_at_300_K_without_free_carriers_W_per_m_K": {"pure": 19.0, "1e17 per cm³": 19.0, "1e18 per cm³": 19.0, "1e19 per cm³": 18.8, "1e20 per cm³": 17.1, "1e21 per cm³": 11.6}, "defects_per_cm3_that_lower_it_by": {"a tenth": 9.5e+19, "half": "over 1e21"}, "with_1e20_defects_per_cm3": {"fall_at_300_K_percent": 10, "added_thermal_resistivity_at_300_K_m_K_per_kW": 6.1, "conductivity_at_300_K_with_part_of_the_scattering_W_per_m_K": {"the change of mass alone": 19.0, "the change of the bonds alone": 17.1}, "other_conductivities_W_per_m_K": {"along a, at 300 K": {"pure": 14.1, "with_defects": 13.0}, "along b, at 300 K": {"pure": 24.5, "with_defects": 21.4}, "across a and b, at 300 K": {"pure": 18.6, "with_defects": 16.7}, "at 200 K": {"pure": 32.5, "with_defects": 27.3}, "at 400 K": {"pure": 13.6, "with_defects": 12.6}, "at 600 K": {"pure": 8.71, "with_defects": 8.3}, "with boundaries that limit free paths to 20 nm, at 300 K": {"pure": 6.17, "with_defects": 5.5}, "with boundaries that limit free paths to 100 nm, at 300 K": {"pure": 10.2, "with_defects": 8.87}, "with boundaries that limit free paths to 1000 nm, at 300 K": {"pure": 15.0, "with_defects": 13.2}}, "below_which_half_of_the_heat_is_carried_by_relaxation_times_at_300_K": {"frequency_THz": {"pure": 2.3}, "free_path_nm": {"pure": 79}}, "mean_scattering_rates_of_phonons_at_300_K_per_ns": {"1 THz": {"by_the_defects": 0.18, "by_their_mass_alone": 6e-05, "by_their_bonds_alone": 0.18, "in_the_pure_crystal": 16}, "1.5 THz": {"by_the_defects": 0.81, "by_their_mass_alone": 0.00029, "by_their_bonds_alone": 0.81, "in_the_pure_crystal": 36}, "2 THz": {"by_the_defects": 4.0, "by_their_mass_alone": 0.001, "by_their_bonds_alone": 3.9, "in_the_pure_crystal": 63}, "3 THz": {"by_the_defects": 15, "by_their_mass_alone": 0.005, "by_their_bonds_alone": 15, "in_the_pure_crystal": 130}, "4 THz": {"by_the_defects": 63, "by_their_mass_alone": 0.019, "by_their_bonds_alone": 63, "in_the_pure_crystal": 210}, "6 THz": {"by_the_defects": 79, "by_their_mass_alone": 0.91, "by_their_bonds_alone": 79, "in_the_pure_crystal": 320}}}, "lowest_resonance": {"frequency_THz": 4.1}, "the_guest's_neighbours": [{"to": "1 O", "distance_Å": 1.56, "stretching_constant_eV_per_Å2": 8.7}, {"to": "2 Ga", "distance_Å": 1.96, "stretching_constant_eV_per_Å2": 9.0}, {"to": "1 Ga", "distance_Å": 2.05, "stretching_constant_eV_per_Å2": 5.5}], "O's_neighbours_in_the_pure_crystal": [{"to": "2 Ga", "distance_Å": 1.84, "stretching_constant_eV_per_Å2": 13.1}, {"to": "1 Ga", "distance_Å": 1.94, "stretching_constant_eV_per_Å2": 6.0}], "principal_stiffnesses_against_moving_that_atom_alone_eV_per_Å2": {"N": [17.3, 21.4, 21.5], "O in the pure crystal": [5.3, 22.5, 25.8]}}, "HSE06": {"mean_conductivity_at_300_K_without_free_carriers_W_per_m_K": {"pure": 16.4, "1e17 per cm³": 16.4, "1e18 per cm³": 16.4, "1e19 per cm³": 16.2, "1e20 per cm³": 15.0, "1e21 per cm³": 10.5}, "defects_per_cm3_that_lower_it_by": {"a tenth": 1.1e+20, "half": "over 1e21"}, "with_1e20_defects_per_cm3": {"fall_at_300_K_percent": 9.0, "added_thermal_resistivity_at_300_K_m_K_per_kW": 6.0, "conductivity_at_300_K_with_part_of_the_scattering_W_per_m_K": {"the change of mass alone": 16.4, "the change of the bonds alone": 15.0}, "other_conductivities_W_per_m_K": {"along a, at 300 K": {"pure": 12.1, "with_defects": 11.3}, "along b, at 300 K": {"pure": 20.9, "with_defects": 18.6}, "across a and b, at 300 K": {"pure": 16.3, "with_defects": 14.9}, "at 200 K": {"pure": 27.7, "with_defects": 23.8}, "at 400 K": {"pure": 11.8, "with_defects": 11.0}, "at 600 K": {"pure": 7.61, "with_defects": 7.31}, "with boundaries that limit free paths to 20 nm, at 300 K": {"pure": 5.65, "with_defects": 5.11}, "with boundaries that limit free paths to 100 nm, at 300 K": {"pure": 9.04, "with_defects": 8.03}, "with boundaries that limit free paths to 1000 nm, at 300 K": {"pure": 13.1, "with_defects": 11.7}}, "below_which_half_of_the_heat_is_carried_by_relaxation_times_at_300_K": {"frequency_THz": {"pure": 2.2}, "free_path_nm": {"pure": 74}}, "mean_scattering_rates_of_phonons_at_300_K_per_ns": {"1 THz": {"by_the_defects": 0.16, "by_their_mass_alone": 5.9e-05, "by_their_bonds_alone": 0.16, "in_the_pure_crystal": 21}, "1.5 THz": {"by_the_defects": 0.88, "by_their_mass_alone": 0.00029, "by_their_bonds_alone": 0.88, "in_the_pure_crystal": 47}, "2 THz": {"by_the_defects": 4.9, "by_their_mass_alone": 0.001, "by_their_bonds_alone": 4.9, "in_the_pure_crystal": 82}, "3 THz": {"by_the_defects": 16, "by_their_mass_alone": 0.0042, "by_their_bonds_alone": 16, "in_the_pure_crystal": 160}, "4 THz": {"by_the_defects": 64, "by_their_mass_alone": 0.015, "by_their_bonds_alone": 64, "in_the_pure_crystal": 280}, "6 THz": {"by_the_defects": 76, "by_their_mass_alone": 0.33, "by_their_bonds_alone": 76, "in_the_pure_crystal": 380}}}, "lowest_resonance": {"frequency_THz": 4.2}, "the_guest's_neighbours": [{"to": "1 O", "distance_Å": 1.52, "stretching_constant_eV_per_Å2": 12.9}, {"to": "2 Ga", "distance_Å": 1.96, "stretching_constant_eV_per_Å2": 8.6}, {"to": "1 Ga", "distance_Å": 2.05, "stretching_constant_eV_per_Å2": 5.1}], "O's_neighbours_in_the_pure_crystal": [{"to": "2 Ga", "distance_Å": 1.84, "stretching_constant_eV_per_Å2": 12.7}, {"to": "1 Ga", "distance_Å": 1.94, "stretching_constant_eV_per_Å2": 5.4}], "principal_stiffnesses_against_moving_that_atom_alone_eV_per_Å2": {"N": [20.9, 22.0, 22.9], "O in the pure crystal": [5.7, 21.9, 26.0]}}, "PBEsol": {"mean_conductivity_at_300_K_without_free_carriers_W_per_m_K": {"pure": 17.2, "1e17 per cm³": 17.2, "1e18 per cm³": 17.2, "1e19 per cm³": 17.0, "1e20 per cm³": 15.4, "1e21 per cm³": 10.5}, "defects_per_cm3_that_lower_it_by": {"a tenth": 9.4e+19, "half": "over 1e21"}, "with_1e20_defects_per_cm3": {"fall_at_300_K_percent": 10, "added_thermal_resistivity_at_300_K_m_K_per_kW": 6.8, "conductivity_at_300_K_with_part_of_the_scattering_W_per_m_K": {"the change of mass alone": 17.2, "the change of the bonds alone": 15.4}, "other_conductivities_W_per_m_K": {"along a, at 300 K": {"pure": 12.5, "with_defects": 11.5}, "along b, at 300 K": {"pure": 22.4, "with_defects": 19.6}, "across a and b, at 300 K": {"pure": 16.8, "with_defects": 15.1}, "at 200 K": {"pure": 29.1, "with_defects": 24.4}, "at 400 K": {"pure": 12.3, "with_defects": 11.4}, "at 600 K": {"pure": 7.93, "with_defects": 7.55}, "with boundaries that limit free paths to 20 nm, at 300 K": {"pure": 5.83, "with_defects": 5.18}, "with boundaries that limit free paths to 100 nm, at 300 K": {"pure": 9.48, "with_defects": 8.25}, "with boundaries that limit free paths to 1000 nm, at 300 K": {"pure": 13.8, "with_defects": 12.1}}, "below_which_half_of_the_heat_is_carried_by_relaxation_times_at_300_K": {"frequency_THz": {"pure": 2.2}, "free_path_nm": {"pure": 72}}, "mean_scattering_rates_of_phonons_at_300_K_per_ns": {"1 THz": {"by_the_defects": 0.21, "by_their_mass_alone": 6.8e-05, "by_their_bonds_alone": 0.21, "in_the_pure_crystal": 18}, "1.5 THz": {"by_the_defects": 1.0, "by_their_mass_alone": 0.00033, "by_their_bonds_alone": 1.0, "in_the_pure_crystal": 40}, "2 THz": {"by_the_defects": 5.4, "by_their_mass_alone": 0.0012, "by_their_bonds_alone": 5.4, "in_the_pure_crystal": 70}, "3 THz": {"by_the_defects": 23, "by_their_mass_alone": 0.0074, "by_their_bonds_alone": 23, "in_the_pure_crystal": 140}, "4 THz": {"by_the_defects": 68, "by_their_mass_alone": 0.021, "by_their_bonds_alone": 68, "in_the_pure_crystal": 230}, "6 THz": {"by_the_defects": 87, "by_their_mass_alone": 1.5, "by_their_bonds_alone": 87, "in_the_pure_crystal": 350}}}, "lowest_resonance": {"frequency_THz": 3.8}, "the_guest's_neighbours": [{"to": "1 O", "distance_Å": 1.53, "stretching_constant_eV_per_Å2": 10.0}, {"to": "2 Ga", "distance_Å": 1.96, "stretching_constant_eV_per_Å2": 8.2}, {"to": "1 Ga", "distance_Å": 2.04, "stretching_constant_eV_per_Å2": 5.3}], "O's_neighbours_in_the_pure_crystal": [{"to": "2 Ga", "distance_Å": 1.84, "stretching_constant_eV_per_Å2": 12.2}, {"to": "1 Ga", "distance_Å": 1.94, "stretching_constant_eV_per_Å2": 5.6}], "principal_stiffnesses_against_moving_that_atom_alone_eV_per_Å2": {"N": [18.4, 20.3, 20.5], "O in the pure crystal": [4.6, 20.7, 24.1]}}}, "agreement": "At 300 K, 1e20 of these defects per cm³ lower the mean conductivity by 10% in r²SCAN, 9% in HSE06 and 10% in PBEsol. So the methods agree closely on the added resistivity, whose largest value is 1.13 times the smallest. Beside that of the O that it replaces, the guest's mean stiffness is 12% higher in r²SCAN, 23% higher in HSE06 and 20% higher in PBEsol. In every method the change of the bonds alone scatters more than that of mass. The lowest resonance is at 4.1 THz in r²SCAN, 4.2 THz in HSE06 and 3.8 THz in PBEsol.", "structure": {"host": {"cell_in_Å": {"r²SCAN": {"a": 12.276, "b": 3.047, "c": 5.822, "β": 103.8}, "HSE06": {"a": 12.285, "b": 3.042, "c": 5.807, "β": 103.736}, "PBEsol": {"a": 12.273, "b": 3.049, "c": 5.811, "β": 103.733}}, "sites_in_r²SCAN": [["Ga", "4i", 0.0907, 0.0, 0.295], ["Ga", "4i", 0.3412, 0.0, 0.1853], ["O", "4i", 0.1647, 0.0, 0.6094], ["O", "4i", 0.1733, 0.0, 0.0629], ["O", "4i", 0.4963, 0.0, 0.7561]], "starting_structure": "a measured one from the Crystallography Open Database"}, "the_guest's_place_in_r²SCAN_as_fractions_of_the_cell": [0.502, 0.0, 0.858], "nearby_atoms_in_r²SCAN_in_Å_from_the_guest_with_x_along_a_and_y_in_the_plane_of_a_and_b": [["N", 0.0, 0.0, 0.0], ["O", -0.33, 0.0, 1.52], ["Ga", -0.93, -1.54, -0.79], ["Ga", -0.93, 1.54, -0.79], ["Ga", 2.04, 0.0, -0.2], ["O", 1.9, -1.57, 1.17], ["O", 1.9, 1.57, 1.17], ["O", -2.33, -1.54, 0.45], ["O", -2.33, 1.54, 0.45], ["Ga", 0.55, -1.59, 2.41], ["Ga", 0.55, 1.59, 2.41], ["O", 2.28, -1.51, -1.39], ["O", 2.28, 1.51, -1.39], ["O", 0.07, 3.06, -0.55], ["O", 0.07, -3.06, -0.55], ["Ga", -2.56, 0.0, 1.78], ["O", -1.35, -1.5, -2.57], ["O", -1.35, 1.5, -2.57]]}, "notes": {"on all the methods": ["These values are for this defect alone, spread at random, with no clusters or precipitates. The higher concentrations may be far more than the crystal can dissolve.", "A charged defect comes with free carriers or with other defects that balance its charge, and their own scattering is left out, as is any heat that carriers conduct. For a shallow dopant, the free carriers can scatter more than the dopant does.", "The charge's pull on the ions is included only within the supercell. In 16 tests in r²SCAN, carrying it on to 11 Å by Coulomb's law typically raised the added resistivity by about 10% (from −4 to +21%), so it's probably a little low here, unless other charges screen that pull. The rates at the lowest frequencies typically rose by half, and at most nearly threefold, while some others fell. In 56 more tests it moved the lowest resonance by over 10% in about a tenth, and at most by a factor of two.", "In r²SCAN the guest has moved 0.6 Å off the site of the O that it replaces, so it isn't a plain substitution.", "Spin–orbit coupling is left out.", "In r²SCAN, the added resistivity at 1e20 per cm³ changes by 3.2% without the finest mesh of wavevectors, by relaxation times, and by 1.1% if the second neighbours' own force constants come from the strain alone.", "One of the pure crystal's shear moduli can be found from its long waves in two ways, which elasticity requires to agree. As speeds of sound, they differ by 8% in r²SCAN, probably from errors in the supercell's most distant force constants. ", "The pure crystal's own force constants and scattering rates were calculated once beforehand, in 1,291 core-hours, which the runs below leave out.", "VASP prints its BRMIX warning once in a charged cell's first, rough run, since that starts from neutral atoms' density. That one is harmless."]}, "run_times": ["r²SCAN relaxation in VASP, 2 runs (90 atoms): 374 to 1,517 s each on 16 vCPUs (AMD EPYC, Intel Xeon).", "r²SCAN force constants in VASP, 6 runs (90 atoms): 1,466 to 2,976 s each on 16 vCPUs (AMD EPYC, Intel Xeon).", "the change in the force constants, and the supercell's stability, 4 runs: 1 to 2 s each on 4 vCPUs (AMD EPYC).", "r²SCAN relaxation in VASP (160 atoms): 2,818 s on 32 vCPUs (Intel Xeon).", "r²SCAN force constants in VASP, 6 runs (160 atoms): 1,839 to 4,590 s each on 32 vCPUs (AMD EPYC, Intel Xeon).", "the T-matrix, and the Boltzmann equation in phono3py, 3 runs: 142 to 165 s each on 16 vCPUs (AMD EPYC).", "the scattering's phase shifts, for any resonances, 3 runs: 54 to 73 s each on 16 vCPUs (AMD EPYC, Intel Xeon).", "HSE06 relaxation in VASP, 2 runs (90 atoms): 1,212 to 1,680 s each on 32 vCPUs (AMD EPYC).", "HSE06 force constants in VASP, 6 runs (90 atoms): 2,608 to 3,749 s each on 32 vCPUs (AMD EPYC, Intel Xeon).", "PBEsol relaxation in VASP (90 atoms): 382 s on 16 vCPUs (AMD EPYC).", "PBEsol force constants in VASP (90 atoms): 2,495 s on 16 vCPUs (AMD EPYC)."]}